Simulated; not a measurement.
{"formula": "C9H11ClN2O", "space_group": "P-1", "property": "relaxed structure and formation energy", "method": {"name": "r²SCAN+rVV10", "program": "dft", "known_error": "On molecular and organic crystals with hydrogen in our tests, none with a Hubbard U, it put 14 formation energies 0.1 eV per atom below their measured enthalpies, and made volumes 5% too small, on average. Its competing phases and elements may have used any of our builds. Put on one zero, their energies agreed within 0.13 meV per atom in nine of ten, but about one magnetic run in fifty ended in another state."}, "notes": ["The hull is built from a list of measured and predicted phases of these elements, in the same method. Most of those were relaxed by a learned potential and then loosely by DFT, which in a few left the potential's cell as it was.", "The formation energy leaves out zero-point energy, which matters with so much hydrogen, and in our tests those of compounds rich in N–H bonds lay 0.06 to 0.19 eV per atom below their measured enthalpies.", "The cohesive energy is relative to free atoms, and not to free molecules.", "An organic compound can lie far above the hull and still keep, since its bonds change only over high barriers.", "The groups are judged by their atoms' distances, and leave out bonds to metals.", "A label such as C1 counts that element's sites, in the structure's order.", "The formation energy is relative to graphite, H₂ molecules, O₂ molecules, N₂ molecules and Cl₂ molecules.", "Our list of phases has no other structure of this formula, so none was compared.", "In a crystal of molecules, the gap in r²SCAN+rVV10 was typically 35 to 45% narrower than by G₀W₀ in our tests."], "values": {"formation_energy_eV_per_atom": -0.244, "energy_above_hull_meV_per_atom": 156, "cohesive_energy_eV_per_atom": 4.78, "band_gap_eV": 2.97, "gap_is_direct": false, "least_direct_gap_eV": 2.99, "density_g_per_cm3": 1.42, "volume_Å3_per_atom": 9.66, "magnetic_order": "none", "covalent_groups_of_non_metals_per_formula_unit": {"C9H9N2": 1, "H2O": 1}, "dimensions_of_bonding": 0, "is_polar": false, "nearest_neighbours_Å": {"H–O": 0.98, "H–N": 1.03, "C–H": 1.08, "C–N": 1.34, "C–C": 1.36, "H–Cl": 2.13}, "neighbours": {"C1, C2, C3, C4 and C6": "1 H at 1.08 Å and 2 C at 1.39 to 1.40 Å (C–C–C 120°)", "C5": "3 C (2 at 1.40 and 1 at 1.45 Å)", "C7": "2 N at 1.34 Å and 1 C at 1.45 Å", "C8 and C9": "1 H at 1.08 Å, 1 C at 1.36 Å and 1 N at 1.37 Å (C–C–N 107°)", "H1, H2, H3, H5, H7, H10 and H11": "1 C at 1.08 Å", "H4 and H6": "1 O at 0.98 Å, facing 1 Cl at 2.16 to 2.22 Å (O–H···Cl 166 to 172°)", "H8": "1 N at 1.03 Å, facing 1 Cl at 2.13 Å (N–H···Cl 177°)", "H9": "1 N at 1.04 Å, facing 1 O at 1.71 Å (N–H···O 168°)", "O": "2 H at 0.98 Å (103° apart)", "N1 and N2": "1 H at 1.03 to 1.04 Å and 2 C at 1.34 to 1.37 Å (C–N–C 110°)", "Cl": "3 H (1 at 2.13, 1 at 2.16 and 1 at 2.22 Å)"}, "lowest_mixture_of_other_formulas": [{"formula": "C", "share_of_atoms": 0.354}, {"formula": "NH3·H2O", "space_group": "Pbca", "share_of_atoms": 0.292, "formation_energy_eV_per_atom": -0.675}, {"formula": "NH4Cl", "space_group": "P-43m", "share_of_atoms": 0.25, "formation_energy_eV_per_atom": -0.706, "structure_is_from": "the Materials Project"}, {"formula": "CH4", "space_group": "I-43m", "share_of_atoms": 0.104, "formation_energy_eV_per_atom": -0.258, "structure_is_from": "the Materials Project"}], "energy_above_that_mixture_meV_per_atom": 156}, "measured": ["Measured at an unlisted temperature: a = 7.275 Å, b = 8.882 Å, c = 9.323 Å, α = 105.49°, β = 106.52° and γ = 109.34° (Xia and Yao, Acta Crystallographica E, 2010; COD 2225340). The relaxed volume is 7.2% smaller. In the measured cell, the relaxed fractional coordinates put the farthest atom 0.55 Å from its measured place.", "Measured: volume 10.41 Å³/atom (293 K, diffraction)."], "structure": {"cell": {"a": 6.96, "b": 8.782, "c": 8.856, "alpha": 108.49, "beta": 102.97, "gamma": 106.05}, "sites": [["C", "2i", -0.0126, 0.1791, 0.199], ["C", "2i", -0.0031, 0.2206, 0.061], ["C", "2i", 0.0901, 0.3062, 0.3626], ["C", "2i", 0.1076, 0.3902, 0.087], ["C", "2i", 0.2001, 0.4774, 0.389], ["C", "2i", 0.2067, 0.5192, 0.2497], ["C", "2i", 0.3116, 0.6105, 0.5593], ["C", "2i", 0.4765, 0.7448, 0.8379], ["C", "2i", 0.4849, 0.8675, 0.7738], ["H", "2i", 0.079, 0.8789, 0.067], ["H", "2i", 0.0991, 0.9525, 0.8193], ["H", "2i", 0.0849, 0.2723, 0.4696], ["H", "2i", 0.0755, 0.8754, 0.351], ["H", "2i", 0.1208, 0.4209, -0.0201], ["H", "2i", 0.2484, 0.0394, 0.4981], ["H", "2i", 0.2963, 0.65, 0.2682], ["H", "2i", 0.341, 0.4685, 0.7112], ["H", "2i", 0.3413, 0.8397, 0.5204], ["H", "2i", 0.4482, -0.0067, 0.1661], ["H", "2i", 0.4599, 0.2454, 0.0349], ["O", "2i", 0.2302, 0.9348, 0.4034], ["N", "2i", 0.368, 0.587, 0.703], ["N", "2i", 0.3836, 0.7818, 0.6021], ["Cl", "2i", 0.2779, 0.2289, 0.7374]], "relaxed_in": "r²SCAN+rVV10", "before_relaxation": {"source": "a measured one from the Crystallography Open Database", "space_group": "P-1", "cell": {"a": 7.275, "b": 8.882, "c": 9.323, "alpha": 105.49, "beta": 106.52, "gamma": 109.34}, "sites": [["C", "2i", 0.0231, 0.1994, 0.2111], ["C", "2i", 0.0428, 0.2555, 0.0899], ["C", "2i", 0.1124, 0.3173, 0.3701], ["C", "2i", 0.15, 0.4292, 0.1272], ["C", "2i", 0.2201, 0.4939, 0.4091], ["C", "2i", 0.2382, 0.5496, 0.2855], ["C", "2i", 0.3188, 0.6197, 0.5774], ["C", "2i", 0.464, 0.7399, 0.8466], ["C", "2i", 0.4744, 0.8668, 0.7929], ["H", "2i", 0.0167, 0.8247, 0.0174], ["H", "2i", 0.0509, 0.9186, 0.8146], ["H", "2i", 0.1007, 0.2785, 0.4518], ["H", "2i", 0.107, 0.907, 0.383], ["H", "2i", 0.1634, 0.4664, 0.0449], ["H", "2i", 0.249, 0.038, 0.519], ["H", "2i", 0.3095, 0.6676, 0.3097], ["H", "2i", 0.3385, 0.4862, 0.7129], ["H", "2i", 0.3719, 0.8448, 0.5635], ["H", "2i", 0.4678, 0.0151, 0.143], ["H", "2i", 0.486, 0.247, 0.0451], ["O", "2i", 0.2454, 0.9594, 0.4402], ["N", "2i", 0.3658, 0.5876, 0.7116], ["N", "2i", 0.3844, 0.7905, 0.6268], ["Cl", "2i", 0.2621, 0.2322, 0.75]]}}, "notes_on_the_results": {"notes": ["DFT reaches this structure both by itself and after a learned potential has taken the relaxation's first steps. No distortion of lower symmetry was looked for, except any that an order of spins or orbitals brings, so the crystal may be unstable against one.", "Its volume ends 7% smaller than in the measured structure from which it began. The calculation leaves out thermal and zero-point expansion.", "The strongest bonds, judged by their lengths, form separate C₉H₉N₂ and H₂O groups and single Cl atoms, and the shortest contact between those is H–O at 1.71 Å. Between atoms other than H it is O–N at 2.74 Å.", "No moments survive from a start with parallel spins.", "The band gap is indirect, from the zone-boundary point k = (0, 0.5, 0) to the zone-boundary point k = (0, 0, 0.5). The least direct gap lies at the zone-boundary point k = (0, 0, 0.5). Here k is in the reciprocal axes of the conventional cell."]}, "run_times": {"relaxation_and_ground_state": ["The learned potential PET-MAD, first guess at the structure, which DFT may not use (48 atoms): 25 s on 4 vCPUs (Intel Xeon).", "r²SCAN+rVV10 single point, 2 runs (48 atoms, spin-polarised): 11 s (24 k-points) and 13 s (3×3×3 k-mesh) on 16 vCPUs.", "r²SCAN+rVV10 relaxation, 6 runs (48 atoms): from 8 s (18 k-points, 2 steps) to 34 s (3×3×3 k-mesh, 14 steps) on 16 vCPUs (AMD EPYC), summing to 1.9 min.", "r²SCAN+rVV10 single point with band energies, 2 runs (48 atoms, 36 k-points): 14 s (bands at 29 k-points) and 19 s (bands at 92 k-points) on 16 vCPUs (AMD EPYC).", "Together these used 48 vCPU-minutes."]}}